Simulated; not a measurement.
{"formula": "BaPtZn", "space_group": "P6_3/mmc", "property": "electric field gradients and quadrupole couplings", "method": {"name": "r²SCAN", "program": "dft", "known_error": "These runs use's own PAW data, which differ from the ground state's."}, "notes": ["The gradients are for atoms at rest. Vzz is the tensor's principal value of largest size. A coupling is the size of eQVzz/h, for the isotope's tabulated quadrupole moment Q (Stone, IAEA, INDC(NDS)-0833, 2021).", "Spin–orbit coupling is left out, which can move the gradients at and beside Pt. In our tests it moved some heavy elements' by next to nothing, and Bi's in Bi₂Se₃ by over half.", "We haven't compared a gradient at Pt with measurement, so the known error doesn't cover it."], "caution": "Some of these results are doubtful; see the notes after them.", "structure": {"cell": {"a": 4.437, "c": 9.171}, "sites": [["Ba", "2a", 0, 0, 0], ["Pt", "2c", "1/3", "2/3", 0.25], ["Zn", "2d", "1/3", "2/3", 0.75]], "relaxed_in": "r²SCAN", "starting_structure": "a calculated one from the Open Quantum Materials Database"}, "values": {"sites": {"Ba": {"Vzz_1e21_V_per_m2": -9.24, "asymmetry": 0.0, "isotope": "137Ba", "quadrupole_coupling_size_MHz": 52.7, "highest_NQR_line_MHz": 26.4}, "Pt": {"Vzz_1e21_V_per_m2": 20.1, "asymmetry": 0.0, "Vzz_axis": "along c"}, "Zn": {"Vzz_1e21_V_per_m2": 9.44, "asymmetry": 0.0, "isotope": "67Zn", "quadrupole_coupling_size_MHz": 27.8, "highest_NQR_line_MHz": 8.35}}}, "ground_state": {"method": "r²SCAN", "program": "dft", "energy_above_hull_meV_per_atom": 0, "magnetic_order": "none"}, "notes_on_the_results": {"notes": ["By Löwdin's projections in the DFT code, Pt's d orbitals hold 9.32 electrons, and dxy + dx²−y² − (dxz + dyz)/2 − dz² is −0.01, with z along the axis of Vzz. These counts move charge from anions to cations, so they compare only between sites with like neighbours, and to about 0.03 electron. A positive imbalance makes Vzz more positive, but uneven p orbitals, which aren't counted, often outweigh it.", "The gradient at Pt is what is left of large parts that cancel.", "At Ba and Zn, a coarser mesh of k-points may change the gradient by up to a quarter, or by 0.04 × 10²¹ V/m² where it is small."]}, "run_times": {"this_property": ["r²SCAN single point with electric field gradients (6 atoms, 3,249 k-points): 32 s on 4 vCPUs (Intel Xeon).", "r²SCAN single point with electric field gradients on a coarser k-mesh as a check (6 atoms, 1,372 k-points): 10 s on 4 vCPUs (Intel Xeon).", "r²SCAN single point (6 atoms, 726 k-points): 13 s on 4 vCPUs (AMD EPYC).", "Together these used 3.7 vCPU-minutes."]}}